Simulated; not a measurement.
{"formula": "AlCl4", "space_group": "C2/m", "property": "phonon spectrum", "method": {"name": "harmonic phonons by finite displacements in r²SCAN+rVV10", "program": "The DFT code for the forces and phonopy 4.13 for the dynamical matrices, with our own scripts for the force constants, their interpolation and the sums", "known_error": "In our tests of r²SCAN on insulators without moments, the highest optical frequency at Γ, without any longitudinal shift, was typically 1.3% from the measured one (91 crystals) and the entropy at 298 K 1.2% (62), with nine in ten within about 6 and 4%, but one soft polar mode was 30% too low. Those tests had phonopy's usual interpolation, and not this one, which hasn't been tested against measurement. It's least sure for the softest sound waves, which it can make too stiff or too soft, and so for the displacements, above all in layers, chains or molecules."}, "notes": ["The force constants are from frozen waves at 6 distinct wavevectors, on a superlattice that is at least 11 Å across. One further wave was calculated apart, and the interpolation doesn't use it.", "The LO–TO splitting is from Born charges and ε∞ found by perturbation theory with r²SCAN.", "The sums over the modes are given whether or not the crystal survives to each temperature, and leave out anharmonicity and thermal expansion.", "An instability between the calculated wavevectors could be missed, as could a weak one to a uniform strain.", "The Debye temperature is that of a Debye spectrum with the same mean frequency, and can lie far from the usual one, which rests on the sound waves.", "Wavevectors q are in the reciprocal axes of the conventional cell. After ≡ comes the shortest equivalent one.", "The remaining notes are on the crystal's structure and ground state.", "The gap of a halide in r²SCAN+rVV10 is typically 25 to 35% too narrow, by our tests."], "caution": "Some of these results are doubtful; see the notes after them.", "structure": {"cell": {"a": 5.929, "b": 10.241, "c": 8.889, "beta": 100.37}, "sites": [["Al", "4g", 0, 0.1673, 0], ["Cl", "4i", 0.1029, 0, 0.8495], ["Cl", "4i", 0.3381, 0, 0.5157], ["Cl", "8j", 0.1386, 0.3209, 0.8477]], "relaxed_in": "r²SCAN+rVV10", "starting_structure": "a calculated one from the Open Quantum Materials Database"}, "values": {"has_imaginary_modes": null, "highest_frequency_cm-1": 549, "optical_frequencies_at_gamma_cm-1": [30, 30, 51, 54, 76, 116, 117, 144, 171, 174, 176, 177, 199, 201, 249, 249, 257, 257, 307, 309, 316, 321, 323, 391, 392, 472, 549], "frequencies_at_zone_boundary_cm-1": {"q = (0, 0, 1/2)": [13, 21, 27, 31, 34, 45, 55, 68, 116, 118, 144, 171, 174, 176, 177, 199, 201, 249, 249, 257, 257, 307, 309, 316, 322, 323, 391, 392, 497, 549], "q = (1, 0, 1/2) ≡ (0, 1, 1/2)": [17, 32, 45, 54, 54, 67, 83, 88, 126, 141, 146, 153, 156, 169, 182, 202, 205, 227, 248, 265, 266, 304, 306, 312, 344, 368, 401, 425, 427, 549], "q = (1/2, 1/2, 1/2)": [19, 34, 51, 56, 58, 69, 82, 90, 125, 142, 145, 151, 155, 170, 183, 203, 206, 228, 248, 264, 266, 302, 306, 311, 346, 368, 399, 425, 428, 549], "q = (1/2, 1/2, 0)": [21, 40, 51, 55, 58, 66, 83, 88, 125, 142, 145, 151, 155, 170, 183, 203, 206, 228, 248, 264, 266, 302, 306, 311, 346, 368, 399, 425, 432, 549], "q = (1, 0, 0) ≡ (0, 1, 0)": [22, 29, 44, 53, 55, 63, 86, 88, 127, 141, 146, 153, 156, 169, 182, 202, 205, 227, 246, 265, 266, 304, 306, 312, 343, 369, 400, 426, 433, 549]}, "dispersion_cm-1": {"(ζ, 0, 0)": {"ζ = 0": [0, 0, 0, 30, 30, 51, 54, 76, 116, 117, 144, 171, 174, 176, 186, 199, 201, 249, 250, 257, 257, 307, 309, 316, 323, 391, 392, 404, 473, 549], "ζ = 1/2*": [20, 40, 51, 57, 61, 69, 86, 110, 112, 116, 145, 148, 161, 164, 198, 201, 219, 223, 244, 250, 282, 305, 307, 310, 343, 361, 406, 411, 441, 549], "ζ = 1": [22, 29, 44, 53, 55, 63, 86, 88, 127, 141, 146, 153, 156, 169, 182, 202, 205, 227, 246, 265, 266, 304, 306, 312, 343, 369, 400, 426, 433, 549]}, "(0, ζ, 0)": {"ζ = 0": [0, 0, 0, 30, 30, 51, 54, 76, 116, 117, 144, 171, 176, 177, 184, 199, 201, 249, 251, 257, 257, 307, 309, 316, 321, 391, 392, 414, 472, 549], "ζ = 1/2*": [25, 26, 28, 41, 53, 60, 74, 91, 116, 123, 136, 151, 157, 193, 195, 203, 217, 224, 236, 260, 262, 307, 311, 311, 332, 378, 403, 426, 445, 549], "ζ = 1": [22, 29, 44, 53, 55, 63, 86, 88, 127, 141, 146, 153, 156, 169, 182, 202, 205, 227, 246, 265, 266, 304, 306, 312, 343, 369, 400, 426, 433, 549]}, "(0, 0, ζ)": {"ζ = 0": [0, 0, 0, 30, 30, 51, 54, 76, 116, 117, 144, 171, 174, 176, 177, 199, 201, 249, 249, 257, 257, 307, 309, 316, 321, 323, 391, 392, 498, 549], "ζ = 1/4*": [9, 14, 22, 29, 31, 48, 55, 73, 116, 117, 144, 171, 174, 176, 177, 199, 201, 249, 249, 257, 257, 307, 309, 316, 322, 323, 391, 392, 497, 549], "ζ = 1/2": [13, 21, 27, 31, 34, 45, 55, 68, 116, 118, 144, 171, 174, 176, 177, 199, 201, 249, 249, 257, 257, 307, 309, 316, 322, 323, 391, 392, 497, 549]}}, "density_of_states": {"bin_width_cm-1": 40, "percent_of_modes": [8, 15, 7, 12, 8, 11, 8, 11, 4, 4, 7, 1, 0, 3]}, "mean_frequency_cm-1": 212, "mean_frequency_by_element_cm-1": {"Al": 309, "Cl": 187}, "debye_temperature_of_the_mean_frequency_K": 406, "widest_gap_cm-1": 51, "branch_groups": [{"branches": 21, "range_cm-1": [0, 288], "kinetic_energy_percent": {"Cl": 90}}, {"branches": 8, "range_cm-1": [302, 498], "kinetic_energy_percent": {"Cl": 51, "Al": 49}}, {"branches": 1, "range_cm-1": [549, 549], "kinetic_energy_percent": {"Cl": 100}}], "zero_point_energy_meV_per_atom": 39.4, "vibrational_free_energy_meV_per_atom": {"50 K": 38, "100 K": 33, "200 K": 14, "298 K": -15, "600 K": -146, "1000 K": -378}, "vibrational_entropy_J_per_K_mol_atoms": {"50 K": 5.7, "100 K": 12.7, "200 K": 24.4, "298 K": 32.8, "600 K": 49.2, "1000 K": 61.7}, "isochoric_heat_capacity_J_per_K_mol_atoms": {"50 K": 7.2, "100 K": 13.4, "200 K": 19.9, "298 K": 22.3, "600 K": 24.2, "1000 K": 24.7}, "isochoric_specific_heat_at_298_K_J_per_g_K": 0.661, "mean_on_site_force_constant_N_per_m": {"Al": 175, "Cl": 108}, "rms_displacement_along_one_axis_at_298_K_Å": null, "rms_displacement_along_one_axis_at_0_K_Å": null, "rms_displacement_by_axis_at_298_K_Å": null}, "ground_state": {"method": "r²SCAN+rVV10", "program": "dft", "energy_above_hull_meV_per_atom": 33, "magnetic_order": "none"}, "notes_on_the_results": {"notes": ["For the interpolation, each force constant, apart from the dipoles' part, which is summed by Ewald's method, is shared among its pair's periodic images, with weights that fall as the seventh power of their distance, and the shares are then adjusted to meet Born and Huang's conditions of rotational invariance and zero stress. That leaves the modes at the superlattice's own wavevectors as they were calculated.", "Calculated apart, the lowest mode is 15 cm⁻¹ at q = (0, 1/3, 0), where the interpolation gives 14.", "The optical frequencies at Γ are without the shift of the longitudinal modes, which takes none above the highest.", "The zone's boundary is listed only where a wave doubles the cell. The softest mode there has 80% of its kinetic energy on Cl and 20% on Al, and moves the atoms mostly along b.", "A mode at Γ or on the zone's boundary is too soft, beside the calculation's noise, to be sure of its frequency or that it's real, so the displacements are unsettled and may be far off, and the sums at 50 to 200 K are less sure than the rest.", "The dispersion's lines are in the reciprocal axes of the conventional cell, and run from Γ up to the wave that doubles the primitive cell. A point with * is interpolated, which is least sure for the lowest branches, and can make a real mode imaginary, or an imaginary one real. At ζ = 0 the longitudinal modes have their shift for that direction."]}, "run_times": {"this_property": ["r²SCAN+rVV10 single point, 20 runs (10 atoms): from 16 s to 31 s (both of those: 64 k-points) on 4 vCPUs (Intel Xeon), summing to 6.9 min.", "r²SCAN+rVV10 single point, 67 runs: from 7 s (20 atoms, 32 k-points) to 46 s (60 atoms, 12 k-points) on 16 vCPUs, summing to 16 min.", "r²SCAN DFPT permittivity and Born charges with their ground state (10 atoms, 63 k-points, further k-points of its own for the field's response): 10 s on 16 vCPUs (Intel Xeon).", "phonopy, phonon spectrum and thermal properties from given force constants (10 atoms): 3 s on 4 vCPUs (AMD EPYC).", "phonopy, phonon spectrum and thermal properties from given force constants (10 atoms): 14 s on 1 vCPU (Intel Xeon).", "phonopy, phonon density of states from given force constants (10 atoms): 4 s on 1 vCPU (Intel Xeon).", "phonopy, phonon dispersion from given force constants (10 atoms): 1 s on 1 vCPU (Intel Xeon).", "Together these used 4.8 vCPU-hours."]}}